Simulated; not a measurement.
{"formula": "BaSi7N10", "space_group": "Pc", "property": "point defect", "of": {"defect": "Mn on Si's site", "site": ["Si", "2a", 0.4202, 0.0269, 0.3442]}, "method": {"name": "HSE06 supercell at one k-point, with the atoms held where r²SCAN left them after a search in PBEsol, and corrected for its size", "program": "VASP 6.6.1, with our DFT code for the band gap and the permittivities, and pydefect 0.10.1 for the correction", "known_error": "Twelve levels of V to Ni in five semiconductors, none an oxide or halide, lay 0.2 eV too near the valence band on average and up to 0.75."}, "notes": ["The remaining notes are on the crystal's structure and ground state.", "The gap in r²SCAN is typically 20 to 30% too narrow, by our tests."], "caution": "Some of these results are doubtful; see the notes after them.", "structure": {"cell": {"a": 6.873, "b": 6.718, "c": 9.626, "beta": 106.22}, "sites": [["Ba", "2a", 0.0003, 0.0947, 0.0009], ["Si", "2a", 0.1103, 0.3759, 0.3648], ["Si", "2a", 0.2932, 0.3655, 0.6798], ["Si", "2a", 0.4202, 0.0269, 0.3442], ["Si", "2a", 0.476, 0.3713, 0.9851], ["Si", "2a", 0.603, 0.0276, 0.6563], ["Si", "2a", 0.6635, 0.3814, 0.2888], ["Si", "2a", 0.8508, 0.3939, 0.5996], ["N", "2a", 0.0718, 0.3885, 0.5407], ["N", "2a", 0.2154, 0.159, 0.3417], ["N", "2a", 0.2559, 0.4156, 0.8487], ["N", "2a", 0.3913, 0.1324, 0.6963], ["N", "2a", 0.4616, 0.4629, 0.1487], ["N", "2a", 0.5137, 0.1171, 0.0003], ["N", "2a", 0.6379, 0.1307, 0.307], ["N", "2a", 0.6744, 0.4996, 0.9486], ["N", "2a", 0.8009, 0.1678, 0.6546], ["N", "2a", 0.881, 0.4223, 0.2352]], "relaxed_in": "r²SCAN", "starting_structure": "a calculated one from the Materials Project"}, "values": {"stable_charges": null, "transition_levels": null}, "ground_state": {"method": "r²SCAN", "program": "our DFT code", "energy_above_hull_meV_per_atom": 0, "magnetic_order": "none"}, "notes_on_the_results": {"notes": ["Charges from +3 to −3 were calculated, in a supercell of 72 atoms whose images lie 9.6 Å apart. There, at one mean-value k-point, away from Γ, VASP relaxed 43 defect structures with PBEsol, and then, with r²SCAN, the best at each charge that the defect held. A relaxation stops, often at its first step in the second functional, once it is predicted to gain under 4 meV more in the first or 8 meV in the second, and that gain is counted. One that runs out of steps may have up to 50 meV left. The size correction (after Kumagai and Oba) uses a static permittivity of 10.6 to 13.8 by axis. Of three sites it is on the one that is lowest at a charge of +3, by 0.41 and 0.85 eV in PBEsol. Its other charges were started only there, and on another site its levels may differ. Of the seven sites that Si has, only three were calculated.", "VASP then ran HSE06 on eight of the defect's structures and on the perfect cell, with the atoms held. Those are the states that were stable in r²SCAN or might become so, with any other spin that lay lowest in PBEsol but that neither of the two could hold, and the hybrid hasn't tested any other charge. The valence-band top is the perfect cell's highest level, moved by r²SCAN's step from its k-point to the true top, and the gap of 5.3 eV is HSE06's by our DFT code.", "Its levels in HSE06 aren't settled, since not every run finished soundly.", "Counting from the valence-band top, the study from r²SCAN's energies, in the same gap, has (+1/0) at 1.60 eV; (0/−1) at 2.44 eV; (−1/−2) at 3.16 eV.", "These further numbers aren't settled. By HSE06's own states, at +3, +2, +1, 0, −1, −2 and −3, (+1/0) lies 1.13 eV above the valence-band top, (0/−1) lies 1.96 eV above the valence-band top and (−1/−2) lies 2.52 eV below the conduction-band bottom."]}, "run_times": {"this_property": ["Our DFT code, r²SCAN single point (36 atoms, 24 k-points): 26 s on 4 vCPUs (AMD EPYC).", "Our DFT code, HSE06 single point with band energies (36 atoms, 12 k-points, bands at 1 k-point): 98 s on 16 vCPUs (AMD EPYC).", "Our DFT code, r²SCAN single point with band energies (36 atoms, 48 k-points, bands at 4 k-points): 15 s on 16 vCPUs (AMD EPYC).", "Our DFT code, r²SCAN DFPT Γ-point phonons, permittivity and Born charges with their ground state (36 atoms, 24 k-points, further k-points of its own for the field's response): 1.8 min on 16 vCPUs (AMD EPYC).", "pydefect, finite-size charge corrections, 51 runs: 2 to 4 s each on 4 vCPUs, summing to 2.4 min.", "Its runs, timed or not, include those on the perfect crystal, and the semilocal search for the defect's structures."]}}